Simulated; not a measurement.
{"film": "amorphous In–Ga–Zn oxide (In:Ga:Zn = 2:2:1)", "defect": "one added F", "series": "Added F atoms in amorphous In–Ga–Zn oxide (In:Ga:Zn = 2:2:1), from site to site", "method": "Plane-wave PAW DFT in our DFT code, at the one k-point (¼, ¼, ¼) and at the film's own fixed lattice. r²SCAN found the structures, with the middle of a smooth cutoff at 330 eV in the searches and then at 540 eV. HSE06, DD-PBE0 and HISS are single points at those structures, at 510 eV. DD-PBE0 has 1/ε∞ = 0.278 of exact exchange, by the film's calculated ε∞, and HISS is a double range-separated hybrid. An even number of electrons was relaxed without spin, and then tested for a lower magnetic state in r²SCAN, but not in the hybrids. \"HSE06, relaxed\" is no single point, but has each structure converged again in HSE06. At each charge DFT relaxed starting structures about the site. Where a first round of those gave a form of the wanted sort, with an even number of electrons, a learned potential proposed more. The lowest form of that sort was taken, which needn't be the lowest in the cell. Where hops were searched, it then settled, step by step, into any lower minimum that it reaches with its charge kept, either over less than 0.2 eV or, if that minimum is no hop away, by a way no higher than its lowest hop. The film wasn't annealed about it. Only the ion F⁻ was searched, between the film's atoms or in the place of an O that it pushes out. The first starts lay within about 3.5 Å of the chosen O, and were followed wherever they relaxed to. A formation energy has the Fermi level at the same method's conduction edge, counts F from ½F₂ at rest, and has Kumagai and Oba's correction for a charge's images. The edges are from a 2×2×2 mesh through Γ. Electrons that spread over more than a quarter of the atoms are the band's, and give no value. Atoms' charges and spins, lengths and harmonic wavenumbers are r²SCAN's, the last with all but the defect's own atoms held. A free energy adds the ideal gases, those atoms' modes and an O₂'s spin states, less the chosen O's three modes for each O of the film that those atoms include or replace, and no other change in the film's vibrations or edges. To see whether the glass itself had relaxed, each of r²SCAN's forms was undone and relaxed, which can miss a gain. A form one hop away wasn't, and may include one. It's the end of a hop that was recorded, and others may end lower. In, Ga and Zn count as bonded to O, F or N within 2.65, 2.35 and 2.5 Å, and to Cl within 0.35 more. Two anions are bonded within 2.1 Å, or 2.3 with Cl. A metal's count of O leaves out an added O₂. Its bond to O is broken or made if it passes that length by 0.15 Å on both sides. Coordinates are in Å from the middle of the defect's anions, or from the O that has most of a lone hole, as are a form's distances to the chosen site and to other forms. The film's change leaves out any atom that is added or taken out, with its bonds.", "film's_making": "The film is modelled by 8 cubic, periodic and stoichiometric cells of 168 atoms, with no surface and no hydrogen of their own. A learned potential cooled each from a melt, at 10 K/ps from 1,900 to 700 K, at no pressure. r²SCAN relaxed the cells to zero pressure, though a cube keeps a shear stress of about 1 GPa, and aged them: it put a vacancy (neutral, and +2) or a proton at each O, or a hydride beside each metal atom, relaxed, undid that and relaxed again, and kept any form that was over 0.04 eV lower with no O–O or metal–metal bond. A wider search can still find lower ones. A sputtered or ALD film isn't made so, and its structure may differ.", "known_errors": "At 30 sites of ten such defects in three compositions, r²SCAN's search was repeated with up to twice the starts and other random shakes. Of their 55 forms, 51 kept their energy within 0.05 eV. The other four differed by 0.3 to 0.5 eV (20 to 35% of r²SCAN's mean gap), two each way, so a search can miss a lower form. In cells four times as large, relaxed again in r²SCAN at the lower cutoff and with no new search, 55 formation energies moved by 0.13 eV, and 39 levels by 0.12 (root mean squares; both about 9% of that gap). Those of charged added O, of two holes and of two trapped electrons moved by up to 0.5. At the same structures, 16 r²SCAN levels differed in VASP by 0.04 eV, and 47 formation energies by 0.08 (root mean squares; 3 and 6% of that gap).", "lab_check": "No energy or level of this defect in an amorphous film was compared with a measurement, so those and their trends with composition are unchecked. In crystals, the enthalpies of making ZnF₂ and GaF₃ from their metals' oxides and F₂, with O₂ given off, were compared with measured ones, at 298 K and with r²SCAN's harmonic modes. HSE06's were 2.5% off (0.05 eV for each F; a root mean square), within our bar of 0.2 eV, r²SCAN's and DD-PBE0's 3%, and HISS's 6%. HSE06's gap of amorphous InGaZnO₄ is 21% under measured ones, and DD-PBE0's and HISS's are 8 to 9% over.", "cell": {"atoms": "In28 Ga28 Zn14 O98", "side_Å": 12.92, "film's_density_g/cm³": 5.88}, "site": "cell 1, site 134, an O that was chosen at random, apart from its cell's others", "cell's_gap_eV": {"r²SCAN": 1.49, "HSE06": 2.59, "DD-PBE0": 3.56, "HISS": 3.53, "HSE06, relaxed": 2.65}, "calculated_static_permittivity_in_the_correction": 12.5, "charges": [{"charge": "−1", "starting_structures": "45", "it_is": "a fluoride ion", "its_anions": [{"atom": "F", "its_metals_(and_how_many_O_each_has)": "In at 2.13 Å (5 O), In at 2.14 Å (5 O)", "Bader_charge_e": -0.8}], "from_the_chosen_site_Å": 4.93, "film's_change": {"furthest_move": "O by 0.59 Å", "move_over_0.5_Å": "1 O"}, "atoms_within_3.5_Å_xyz": "F 0.00 0.00 0.00; In -1.08 1.14 1.44; In 1.92 -0.88 0.37; O 1.05 -2.22 -1.03; O -2.51 1.07 -0.14; O 0.06 2.71 0.47; Zn 0.65 2.38 -1.31; O -1.58 -0.82 2.25; O 2.54 1.07 0.94; O 1.11 1.04 -2.60; O 1.39 -1.30 2.37; In -0.85 -3.01 -0.93; O 0.42 1.68 2.90; O 3.07 -0.34 -1.42; Ga 1.61 2.51 1.72; In 1.75 -1.26 -2.75", "its_own_atoms'_wavenumbers_cm⁻¹": [438, 269, 177], "formation_energy_eV": {"r²SCAN": -3.25, "HSE06": -3.19, "DD-PBE0": -3.64, "HISS": -3.81, "HSE06, relaxed": -3.22}, "of_which_the_images'_correction_in_r²SCAN_eV": 0.11, "to_add_for_a_free_energy_eV": {"against": "1 bar of F₂", "100 °C": 0.33, "250 °C": 0.45}}], "note_on_the_runs": "A run of rough relaxations has up to four, with the time of all and the steps of the longest.", "run_times": ["rough r²SCAN relaxations of a search, in our DFT code, 13 runs (168 to 169 atoms): 78 to 1,664 s each on 4 vCPUs (AMD EPYC, Intel Xeon).", "relaxations with a learned potential, and not DFT (169 atoms): 7 s on one shared H100.", "r²SCAN relaxation and single point, in our DFT code (169 atoms): 248 s on 8 vCPUs (AMD EPYC).", "single points in HSE06, DD-PBE0, HISS, with the search for lower states, in our DFT code (169 atoms): 41 s on one H100.", "HSE06 relaxation and single point, in our DFT code (169 atoms): 25 s on one H100.", "r²SCAN force constants by finite differences, in our DFT code, 2 runs (168 to 169 atoms): 196 to 312 s each on 8 vCPUs (AMD EPYC, Intel Xeon).", "the molecule F₂ in each method, with its modes, in our DFT code (2 atoms): 147 s on 8 vCPUs (AMD EPYC).", "rough r²SCAN relaxations of a search, in our DFT code (168 atoms): 8 s on one H200.", "r²SCAN relaxation and single point, in our DFT code (168 atoms): 14 s on one H100.", "single points in HSE06, DD-PBE0, HISS, with the search for lower states, in our DFT code (168 atoms): 48 s on one H200.", "HSE06 relaxation and single point, in our DFT code (168 atoms): 25 s on one H200.", "single points in r²SCAN, HSE06, DD-PBE0, HISS, with the search for lower states, in our DFT code (168 atoms): 119 s on one H200.", "single points in HSE06, with the search for lower states, in our DFT code (168 atoms): 37 s on one H200."]}